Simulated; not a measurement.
{"formula": "Na2ZnTi3O8", "space_group": "R3m", "property": "relaxed structure and formation energy", "method": {"name": "r²SCAN", "program": "dft", "known_error": "On oxides and halides in our tests, it missed measured formation enthalpies by 0.07 eV per atom and volumes by 1% on average. Its competing phases and elements may have used any of our builds. Put on one zero, their energies agreed within 0.13 meV per atom in nine of ten, but about one magnetic run in fifty ended in another state."}, "notes": ["A learned potential took the relaxation's first steps, and DFT finished it. No distortion of lower symmetry was looked for, except any that an order of spins or orbitals brings, so the crystal may be unstable against one.", "The hull is built from a list of measured and predicted phases of these elements, in the same method. Most of those were relaxed by a learned potential and then loosely by DFT, which in a few left the potential's cell as it was.", "In our tests the cohesive energies of 22 transition metals missed by 0.4 eV per atom on average, and a compound carries its elements' errors in proportion.", "A label such as Na1 counts that element's sites, in the structure's order.", "The formation energy is relative to bcc Na, hcp Zn, ω-Ti (lower in r²SCAN than its usual form) and O₂ molecules.", "Our list of phases has no other structure of this formula, so none was compared.", "The gap in r²SCAN is typically 20 to 30% too narrow, by our tests."], "structure": {"cell": {"a": 5.987, "c": 16.641}, "sites": [["Na", "3a", 0, 0, 0], ["Na", "3a", 0, 0, 0.3649], ["Zn", "3a", 0, 0, 0.5708], ["Ti", "9b", 0.1685, 0.8315, 0.8308], ["O", "3a", 0, 0, 0.2295], ["O", "3a", 0, 0, 0.7729], ["O", "9b", 0.1522, 0.8478, 0.107], ["O", "9b", 0.1808, 0.8192, 0.5651]], "relaxed_in": "r²SCAN", "before_relaxation": {"source": "a calculated one from the Alexandria database", "space_group": "R3m", "cell": {"a": 6.044, "c": 16.957}, "sites": [["Na", "3a", 0, 0, 0], ["Na", "3a", 0, 0, 0.3652], ["Zn", "3a", 0, 0, 0.5706], ["Ti", "9b", 0.1687, 0.8313, 0.831], ["O", "3a", 0, 0, 0.2297], ["O", "3a", 0, 0, 0.774], ["O", "9b", 0.1518, 0.8482, 0.1077], ["O", "9b", 0.1812, 0.8188, 0.5651]]}}, "values": {"formation_energy_eV_per_atom": -2.775, "energy_above_hull_meV_per_atom": 56, "cohesive_energy_eV_per_atom": 5.66, "band_gap_eV": 2.98, "gap_is_direct": true, "least_direct_gap_eV": 2.98, "density_g_per_cm3": 3.69, "volume_Å3_per_atom": 12.3, "magnetic_order": "none", "dimensions_of_bonding": 3, "is_polar": true, "nearest_neighbours_Å": {"Zn–O": 1.88, "Ti–O": 1.9, "Na–O": 2.25}, "neighbours": {"Na1": "6 O (3 at 2.32 and 3 at 2.38 Å)", "Na2": "4 O (1 at 2.25 and 3 at 2.26 Å) [NaO₄, with angles of 92 and 124°]", "Zn": "3 O at 1.88 Å [ZnO₃ trigonal plane]", "Ti": "6 O at 1.90 to 2.03 Å [TiO₆ octahedron, angles 82 to 101°]", "O1": "3 Ti at 2.03 Å and 1 Na at 2.25 Å", "O2": "3 Ti at 1.99 Å", "O3": "2 Ti at 1.90 Å (102° apart) and 2 Na at 2.26 and 2.38 Å", "O4": "1 Zn at 1.88 Å, 2 Ti at 2.01 Å and 1 Na at 2.32 Å"}, "shortest_distances_of_other_pairs_Å": {"Ti–Ti": 2.96, "Na–Ti": 3.22, "Zn–Ti": 3.23, "Na–Zn": 3.42, "Na–Na": 3.5}, "lowest_mixture_of_other_formulas": [{"formula": "Na4Ti5O12", "space_group": "P-3", "share_of_atoms": 0.75, "formation_energy_eV_per_atom": -2.984, "structure_is_from": "the Materials Project"}, {"formula": "Zn2Ti3O8", "space_group": "P4_332", "share_of_atoms": 0.155, "formation_energy_eV_per_atom": -2.822, "structure_is_from": "the Materials Project"}, {"formula": "ZnO", "space_group": "P6_3mc", "share_of_atoms": 0.095, "formation_energy_eV_per_atom": -1.636, "structure_is_from": "the Materials Project"}], "energy_above_that_mixture_meV_per_atom": 56}, "notes_on_the_results": {"notes": ["Through its 6 O, Na1 shares edges with 6 Ti, and corners with 3 Na (Na–O–Na 98°) and 3 Zn. Through its 4 O, Na2 shares corners with 3 Na (Na–O–Na 98°) and 9 Ti. Through its 3 O, Zn shares corners with 3 Na and 6 Ti. Through its 6 O, Ti shares edges with 2 Na and 4 Ti, and corners with 3 Na and 2 Zn.", "No moments survive from a start with parallel spins.", "The band gap is direct, at Γ."]}, "run_times": {"relaxation_and_ground_state": ["The learned potential PET-MAD, first guess at the structure, which DFT may not use (14 atoms): 9 s on 4 vCPUs (AMD EPYC).", "r²SCAN single point, 2 runs (14 atoms): 16 s (4×4×4 k-mesh, spin-polarised) and 20 s (245 k-points) on 4 vCPUs (Intel Xeon).", "r²SCAN relaxation (14 atoms, 4×4×4 k-mesh, 6 steps): 19 s on 4 vCPUs (Intel Xeon).", "r²SCAN single point with band energies, 2 runs (14 atoms, 4×4×4 k-mesh): 15 s (bands at 3 k-points) and 26 s (bands at 60 k-points) on 4 vCPUs (Intel Xeon).", "Together these used 7.0 vCPU-minutes."]}}